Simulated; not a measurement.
{"formula": "Mn6O7F5", "space_group": "P1", "property": "magnetic ground state among collinear orders", "method": {"name": "r²SCAN+U (U = 1.7 eV on Mn)", "program": "dft", "known_error": "On oxides and halides with a U in our tests, it told rightly whether a magnet has a net moment or is an antiferromagnet in 158 of 184, missed measured ordered moments by 0.3 μB on average, and gave an order to 10 of 11 that really have none. Its competing phases and elements may have used any of our builds. Put on one zero, their energies agreed within 0.13 meV per atom in nine of ten, but about one magnetic run in fifty ended in another state."}, "notes": ["The moments are spins alone, and a site's is that within a sphere whose radius is about 0.4 of its atom's shortest bond.", "A label such as Mn1 counts that element's sites, in the structure's order.", "In our tests on oxides, the gap in r²SCAN with a U missed measured ones by 0.5 eV on average, and was about as often too wide as too narrow."], "caution": "Some of these results are doubtful; see the notes after them.", "values": {"magnetic_order": "antiferromagnetic", "kind_of_order_is_decided_in_this_method": true, "net_moment_μB_per_formula_unit": 0.0, "site_moments_μB": {"Mn1": [2.59, -2.59], "Mn2": [3.3, -3.3], "Mn3": [3.34, -3.34], "Mn4": [3.32, -3.32], "Mn5": [3.29, -3.29], "Mn6": [3.32, -3.32], "F1": [0.05, -0.05], "F3": [0.05, -0.05]}, "list_of_orders": [{"order": "the ground state's order (spins opposed in all of the Mn3–Mn4 pairs at 2.98 Å, all of the Mn3–Mn5 pairs at 2.98 Å, all of the Mn4–Mn5 pairs at 2.98 Å, none of the Mn1–Mn2 pairs at 3.03 Å, none of the Mn1–Mn3 pairs at 3.41 Å, all of the Mn4–Mn6 pairs at 3.45 Å, all of the Mn1–Mn4 pairs at 3.45 Å and all of the Mn1–Mn5 pairs at 3.46 Å)", "energy_meV_per_magnetic_atom": -24}, {"order": "spins opposed in all of the Mn3–Mn4 pairs at 2.98 Å, all of the Mn3–Mn5 pairs at 2.98 Å, all of the Mn4–Mn5 pairs at 2.98 Å, all of the Mn1–Mn2 pairs at 3.03 Å, none of the Mn1–Mn3 pairs at 3.41 Å, all of the Mn4–Mn6 pairs at 3.45 Å, all of the Mn1–Mn4 pairs at 3.45 Å and all of the Mn1–Mn5 pairs at 3.46 Å", "energy_meV_per_magnetic_atom": -22}, {"order": "spins opposed in all of the Mn3–Mn4 pairs at 2.98 Å, all of the Mn3–Mn5 pairs at 2.98 Å, all of the Mn4–Mn5 pairs at 2.98 Å, none of the Mn1–Mn2 pairs at 3.03 Å, all of the Mn1–Mn3 pairs at 3.41 Å, none of the Mn4–Mn6 pairs at 3.45 Å, all of the Mn1–Mn4 pairs at 3.45 Å and none of the Mn1–Mn5 pairs at 3.46 Å", "energy_meV_per_magnetic_atom": -21}, {"order": "parallel spins", "energy_meV_per_magnetic_atom": 0}]}, "structure": {"cell": {"a": 4.747, "b": 5.646, "c": 7.511, "alpha": 83.87, "beta": 85.52, "gamma": 81.77}, "sites": [["Mn", "1a", 0, 0, 0], ["Mn", "1a", 0.0057, 0.3449, 0.6627], ["Mn", "1a", 0.5068, 0.1806, 0.3281], ["Mn", "1a", 0.5013, 0.8424, 0.6594], ["Mn", "1a", 0.5304, 0.5279, 0.0031], ["Mn", "1a", 0.997, 0.6782, 0.3201], ["O", "1a", 0.3055, 0.1426, 0.5616], ["O", "1a", 0.3051, 0.8079, 0.8927], ["O", "1a", 0.3196, 0.4825, 0.2274], ["O", "1a", 0.702, 0.5446, 0.7631], ["O", "1a", 0.6975, 0.8806, 0.4293], ["O", "1a", 0.7158, 0.2208, 0.0979], ["O", "1a", 0.8355, 0.7445, 0.0969], ["F", "1a", 0.1854, 0.6449, 0.5458], ["F", "1a", 0.1792, 0.283, 0.8917], ["F", "1a", 0.2015, 0.9937, 0.2024], ["F", "1a", 0.8149, 0.3722, 0.4418], ["F", "1a", 0.8176, 0.037, 0.7852]], "relaxed_in": "r²SCAN+U (U = 1.7 eV on Mn)", "starting_structure": "a calculated one from the Materials Project"}, "ground_state": {"method": "r²SCAN+U", "program": "dft", "energy_above_hull_meV_per_atom": 28}, "notes_on_the_results": {"notes": ["By their coarse meshes of k-points, the list's energies can be several meV off.", "Spins are parallel out to 2.85 Å, and opposed in all of the Mn3–Mn5 pairs at 2.97 Å and in all of the Mn3–Mn4 pairs at 2.97 Å. The pairs that F bridges at over 140° are Mn–F–Mn at 3.88 Å (144°), all parallel.", "This is the lowest state found from 48 collinear starts. The list's distances and energies, per Mn, are from rougher runs with fewer k-points, on the structure relaxed from parallel spins. With the two compared states relaxed and with the full k-points, this state lies 27 meV per Mn below parallel spins. The list leaves out further states, from −18.3 up.", "The electrons with a U may settle in several states, and this is the lowest that a search found in this cell."]}}